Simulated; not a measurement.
{"formula": "SrMg2Pt2", "space_group": "I4/mmm", "property": "electric field gradients and quadrupole couplings", "method": {"name": "r²SCAN", "program": "dft", "known_error": "These runs use's own PAW data, which differ from the ground state's."}, "notes": ["The gradients are for atoms at rest. Vzz is the tensor's principal value of largest size. A coupling is the size of eQVzz/h, for the isotope's tabulated quadrupole moment Q (Stone, IAEA, INDC(NDS)-0833, 2021).", "Spin–orbit coupling is left out, which can move the gradients at and beside Pt. In our tests it moved some heavy elements' by next to nothing, and Bi's in Bi₂Se₃ by over half.", "We haven't compared a gradient at Pt with measurement, so the known error doesn't cover it."], "caution": "Some of these results are doubtful; see the notes after them.", "values": {"sites": {"Sr": {"Vzz_1e21_V_per_m2": 5.6, "asymmetry": 0.0, "isotope": "87Sr", "quadrupole_coupling_size_MHz": 41.3, "highest_NQR_line_MHz": 6.88}, "Mg": {"Vzz_1e21_V_per_m2": 0.41, "asymmetry": 0.0, "isotope": "25Mg", "quadrupole_coupling_size_MHz": 1.97, "highest_NQR_line_MHz": 0.592}, "Pt": {"Vzz_1e21_V_per_m2": -19.8, "asymmetry": 0.0, "Vzz_axis": "along c (towards a neighbouring Pt)"}}}, "structure": {"cell": {"a": 4.269, "c": 11.84}, "sites": [["Sr", "2a", 0, 0, 0], ["Mg", "4d", 0, 0.5, 0.25], ["Pt", "4e", 0, 0, 0.3881]], "relaxed_in": "r²SCAN", "starting_structure": "a calculated one from the Open Quantum Materials Database"}, "ground_state": {"method": "r²SCAN", "program": "dft", "energy_above_hull_meV_per_atom": 0, "magnetic_order": "none"}, "notes_on_the_results": {"notes": ["By Löwdin's projections in the DFT code, Pt's d orbitals hold 9.39 electrons, and dxy + dx²−y² − (dxz + dyz)/2 − dz² is +0.07, with z along the axis of Vzz. These counts move charge from anions to cations, so they compare only between sites with like neighbours, and to about 0.03 electron. A positive imbalance makes Vzz more positive, but uneven p orbitals, which aren't counted, often outweigh it.", "The gradient at Pt is what is left of large parts that cancel.", "At Sr and Mg, a coarser mesh of k-points may change the gradient by up to a quarter, or by 0.04 × 10²¹ V/m² where it is small."]}, "run_times": {"this_property": ["r²SCAN single point with electric field gradients (5 atoms, 4,000 k-points): 73 s on 4 vCPUs (Intel Xeon).", "r²SCAN single point with electric field gradients on a coarser k-mesh as a check (5 atoms, 1,728 k-points): 16 s on 4 vCPUs (Intel Xeon).", "r²SCAN single point (5 atoms, 864 k-points): 13 s on 4 vCPUs (AMD EPYC).", "Together these used 6.8 vCPU-minutes."]}}